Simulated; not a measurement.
{"formula": "Mg4Zn3", "space_group": "R-3", "property": "Bader charges", "method": {"name": "r²SCAN, with Bader's analysis of the density", "program": "our DFT code", "known_error": "In our tests on over 100 crystals, our DFT code's and VASP's mean charges of an element differed by 0.01 e in the median, and by about 0.3 e at most, in perchlorates, where our DFT code's match a calculation with all the electrons."}, "notes": ["Sites are numbered by element in the order of the structure's list, and are given only where an element's atoms differ by 0.05 e or more.", "A Bader charge is not an oxidation state: in a salt it's usually smaller, and in an alloy it also counts how the atoms share the space.", "Our own script averages the atoms' charges, and gives any maximum of the density on a bond between two like atoms of a non-metal or metalloid to those atoms.", "Electrons between the atoms, as in an electride, count as an atom's unless the density has a maximum there."], "caution": "The crystal's structure or ground state is in some doubt; see the notes after the results.", "structure": {"cell": {"a": 12.328, "c": 5.76}, "sites": [["Mg", "3a", 0, 0, 0], ["Mg", "3b", 0, 0, 0.5], ["Mg", "18f", 0.0511, 0.2492, 0.1796], ["Zn", "18f", 0.0499, 0.2325, 0.687]], "relaxed_in": "r²SCAN", "starting_structure": "a calculated one from the Alexandria database"}, "values": {"mean_charges_e": {"Mg": 1.47, "Zn": -1.96}, "charges_of_unlike_sites_e": {"Mg1": 1.21, "Mg2": 1.49, "Mg3": 1.51}, "mean_basin_volumes_Å3": {"Mg": 7.1, "Zn": 32.7}}, "ground_state": {"method": "r²SCAN", "program": "our DFT code", "energy_above_hull_meV_per_atom": 54, "magnetic_order": "none"}, "notes_on_the_results": {"notes": ["The remaining notes are on the crystal's structure and ground state.", "Another structure of this formula, one from Alexandria in space group P6/mmm, lies 21 meV per atom below the crystal."]}, "run_times": {"this_property": ["Our DFT code, r²SCAN single point with Bader charges (14 atoms, 432 k-points): 16 s on 16 vCPUs (Intel Xeon)."]}}